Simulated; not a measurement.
{"formula": "Pt6AuAl", "space_group": "P4/mmm", "property": "plasma frequency and Fermi velocity", "method": {"name": "r²SCAN", "program": "The DFT code and BoltzTraP2 26.3.1", "known_error": "In our tests on 28 metals, its plasma frequencies missed the measured ones by 13% in the median and were mostly too high, most of all in the magnets Fe and FeSn, at 1.7 and 2.6 times the measured."}, "notes": ["BoltzTraP2 interpolated the bands from 1014 irreducible k-points. The sums over the Fermi surface are at 300 K, without spin–orbit coupling. The plasma frequency is Drude's, unscreened. All electrons are taken to have one mean free path λ, which isn't calculated. Correlations that make electrons heavier are left out."], "values": {"plasma_frequency_eV": 5.69, "rms_fermi_velocity_1e5_m_per_s": 4.36, "resistivity_times_mean_free_path_1e-16_ohm_m2": 7.27, "lowest_plasma_frequency_eV": 5.35, "highest_plasma_frequency_eV": 5.85, "resistivity_times_mean_free_path_along_best_axis_1e-16_ohm_m2": 7.05, "resistivity_times_mean_free_path_along_worst_axis_1e-16_ohm_m2": 7.75}, "structure": {"cell": {"a": 3.925, "c": 7.93}, "sites": [["Pt", "1a", 0, 0, 0], ["Pt", "1b", 0, 0, 0.5], ["Pt", "4i", 0, 0.5, 0.262], ["Au", "1c", 0.5, 0.5, 0], ["Al", "1d", 0.5, 0.5, 0.5]], "relaxed_in": "r²SCAN", "starting_structure": "a calculated one from the Alexandria database"}, "ground_state": {"method": "r²SCAN", "program": "dft", "energy_above_hull_meV_per_atom": 44, "magnetic_order": "none"}, "notes_on_the_results": {"notes": ["The plasma frequency is 5.85 eV in the ab plane and 5.35 along c, with a root mean square of 5.69. On their own k-mesh, these sums have 0.99 states per eV and atom at the Fermi level.", "The resistivity times λ is 7.05 × 10⁻¹⁶ Ω m² in the ab plane and 7.75 along c, with a harmonic mean of 7.27."]}, "run_times": {"this_property": ["r²SCAN single point with band energies, 2 runs (8 atoms, 384 k-points): 14 s (bands at 72 k-points) and 17 s (bands at 168 k-points) on 4 vCPUs (AMD EPYC).", "r²SCAN single point with band energies, 5 runs (8 atoms, 384 k-points): from 8 s (bands at 405 k-points) to 15 s (bands at 1,014 k-points) on 16 vCPUs (AMD EPYC), summing to 63 s.", "BoltzTraP2, band interpolation and Boltzmann transport, 4 runs (8 atoms): from 7 s (8 bands, 72 irreducible k-points) to 17 s (9 bands, 1,014 irreducible k-points) on 4 vCPUs (AMD EPYC), summing to 43 s.", "Together these used 22 vCPU-minutes."]}}